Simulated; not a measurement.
{"formula": "La2Ir3Al9", "space_group": "Cmcm", "property": "orbital make-up of the electronic states", "method": {"name": "r²SCAN, with Löwdin's projections of the states", "program": "our DFT code", "known_error": "In our tests on 61 crystals, our DFT code and VASP agreed within 0.05 eV on a centre and 1 point on a share nine times in ten, but another choice of orbitals often changes a share by 10 to 60% of itself, and typically moves a centre by 0.1 eV, or by 0.3 for an early metal's d and 0.7 for a metal's p."}, "notes": ["Our DFT code projects the states on free atoms' orbitals, made orthogonal by Löwdin's method, and our own script averages over energy, so counts and shares are approximate.", "A shell's centre is the mean energy of the middle 80% of its filled states, over all its element's atoms, and its marks are the means around their 10% and 90% points. Its count includes its share of the bonds, so a formally empty shell has one too.", "Energies are from the Fermi level, and states are counted down to −12 eV, or −17 for La 5d and Al 3p. A shell may have gaps between its marks, so its centre is a mean and needn't be a level. Weight in a distant band can pull a mark far out, and the centre too.", "Densities of states are of both spins, and are converged to about 5%, except beside narrow peaks and in dips. Those at the Fermi level are averaged over about 0.1 eV, so beside a steep edge they take in its tail.", "The rest of the states lies in shells that aren't named, such as most elements' outer s, or in no orbital, as between the atoms. Most metals' empty p shells aren't projected on, so their neighbours' counts and shares take in part of that weight.", "The d shell of La is wide enough to take in part of the neighbours' states, so its weight in the filled states and at the Fermi level can be too high.", "The f shell of La is empty in the free atom, so its count is mixed in from other states, and its weight in the filled states and at the Fermi level depends much on the projection.", "These states are calculated without spin–orbit coupling, which would split Ir 5d."], "structure": {"cell": {"a": 13.16, "b": 7.704, "c": 9.638}, "sites": [["La", "8g", 0.162, 0.1672, 0.25], ["Ir", "4a", 0, 0, 0], ["Ir", "8e", 0.3294, 0, 0], ["Al", "4c", 0, 0.8667, 0.25], ["Al", "8f", 0, 0.3348, 0.0395], ["Al", "8g", 0.1025, 0.5585, 0.25], ["Al", "16h", 0.1657, 0.1697, 0.572]], "relaxed_in": "r²SCAN", "starting_structure": "a calculated one from the Materials Project"}, "values": {"filled_shells": {"La 5d": {"electrons_per_atom": 2.6, "centre_eV": -2.43, "lower_mark_eV": -6.0, "upper_mark_eV": -0.4}, "La 4f": {"electrons_per_atom": 0.2, "centre_eV": -1.8, "lower_mark_eV": -4.6, "upper_mark_eV": -0.3}, "Ir 5d": {"electrons_per_atom": 8.1, "centre_eV": -2.97, "lower_mark_eV": -4.8, "upper_mark_eV": -1.4}, "Al 3p": {"electrons_per_atom": 2.1, "centre_eV": -3.47, "lower_mark_eV": -8.4, "upper_mark_eV": -0.6}}, "states_at_the_fermi_level_per_eV_per_atom": 0.36, "mean_states_per_eV_per_atom_in_ranges_from_the_fermi_level": {"−1.5 to 0 eV": 0.55, "−0.3 to 0 eV": 0.41, "0 to 0.3 eV": 0.28, "0 to 1.5 eV": 0.15}, "shares_at_the_fermi_level_percent": {"Al 3p": 43, "La 5d": 26, "Ir 5d": 18, "La 4f": 3, "the rest": 11}, "states_at_the_fermi_level_per_eV_per_atom_of_its_element": {"La 5d": 0.66, "La 4f": 0.069, "Ir 5d": 0.3, "Al 3p": 0.24}}, "ground_state": {"method": "r²SCAN", "program": "our DFT code", "energy_above_hull_meV_per_atom": 0, "magnetic_order": "none"}, "notes_on_the_results": {"notes": ["Within 1.5 eV of the Fermi level the density of states, per eV and atom and averaged over about 0.1 eV, is highest (0.67) at −1.45 eV. Within 1.5 eV of the Fermi level it is lowest (0.011) at +1.15 eV."]}, "run_times": {"this_property": ["Our DFT code, r²SCAN single point with density of states (28 atoms, 144 k-points, 700-point k-mesh for the density of states): 64 s on 16 vCPUs (AMD EPYC)."]}}